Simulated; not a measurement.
{"formula": "LiScTl2", "space_group": "P4/mmm", "property": "Bader charges", "method": {"name": "r²SCAN, with Bader's analysis of the density", "program": "our DFT code", "known_error": "In our tests on over 100 crystals, our DFT code's and VASP's mean charges of an element differed by 0.01 e in the median, and by about 0.3 e at most, in perchlorates, where our DFT code's match a calculation with all the electrons."}, "notes": ["A Bader charge is not an oxidation state: in a salt it's usually smaller, and in an alloy it also counts how the atoms share the space.", "Our own script averages the atoms' charges, and gives any maximum of the density on a bond between two like atoms of a non-metal or metalloid to those atoms.", "Electrons between the atoms, as in an electride, count as an atom's unless the density has a maximum there.", "The values leave out spin–orbit coupling."], "caution": "The crystal's structure or ground state is in some doubt; see the notes after the results.", "structure": {"cell": {"a": 4.914, "c": 3.635}, "sites": [["Li", "1a", 0, 0, 0], ["Sc", "1c", 0.5, 0.5, 0], ["Tl", "2e", 0, 0.5, 0.5]], "relaxed_in": "r²SCAN", "starting_structure": "a calculated one from the Open Quantum Materials Database"}, "values": {"mean_charges_e": {"Li": 0.87, "Sc": 1.45, "Tl": -1.16}, "mean_basin_volumes_Å3": {"Li": 4.0, "Sc": 13.0, "Tl": 35.4}}, "ground_state": {"method": "r²SCAN", "program": "our DFT code", "energy_above_hull_meV_per_atom": 0, "magnetic_order": "none"}, "notes_on_the_results": {"notes": ["The remaining notes are on the crystal's structure and ground state.", "Learned potentials relaxed some other structures of this formula and put them higher, and DFT didn't calculate them, so one may still be lower."]}, "run_times": {"this_property": ["Our DFT code, r²SCAN single point with Bader charges (4 atoms, 2,420 k-points): 23 s on 4 vCPUs (Intel Xeon)."]}}